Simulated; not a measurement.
{"formula": "Ga3AlN4", "space_group": "Pm", "property": "point defect", "of": {"defect": "C on N's site", "site": ["N", "1a", 0.879, 0, 0.6653]}, "method": {"name": "HSE06 supercell at one k-point, with the atoms held where r²SCAN left them after a search in PBEsol, and corrected for its size", "program": "VASP 6.6.1, with our DFT code for the band gap and the permittivities, and pydefect 0.10.1 for the correction", "known_error": "Only two deep acceptors' levels were checked, which were 0.06 and 0.13 eV deeper than measured."}, "notes": ["Each charge's spin was chosen in PBEsol, at a k-point that splits degenerate levels, so a higher one may be the true one. Only the nearest neighbours are listed, so longer bonds may be left out.", "The remaining notes are on the crystal's structure and ground state.", "The gap in r²SCAN is typically 20 to 30% too narrow, by our tests."], "caution": "Some of these results are doubtful; see the notes after them.", "values": {"host_band_gap_eV": 3.72, "stable_charges": [1, 0, -1], "transition_levels": [{"charges": "+1/0", "above_valence_band_eV": 0.39, "below_conduction_band_eV": 3.33}, {"charges": "0/-1", "above_valence_band_eV": 1.06, "below_conduction_band_eV": 2.65}]}, "structure": {"cell": {"a": 5.139, "b": 3.163, "c": 5.477, "beta": 90.04}, "sites": [["Ga", "1a", 0, 0, 0], ["Ga", "1a", 0.4994, 0, 0.6653], ["Ga", "1b", 0.0001, 0.5, 0.4964], ["Al", "1b", 0.4987, 0.5, 0.1642], ["N", "1a", 0.3819, 0, 0.0055], ["N", "1a", 0.879, 0, 0.6653], ["N", "1b", 0.3798, 0.5, 0.4909], ["N", "1b", 0.8675, 0.5, 0.1642]], "relaxed_in": "r²SCAN", "starting_structure": "a calculated one from the Materials Project"}, "ground_state": {"method": "r²SCAN", "program": "our DFT code", "energy_above_hull_meV_per_atom": 4, "magnetic_order": "none"}, "notes_on_the_results": {"notes": ["Charges from +3 to −1 were calculated, in a supercell of 64 atoms whose images lie 9.8 Å apart. There, at one mean-value k-point, away from Γ, VASP relaxed 17 defect structures with PBEsol, and then, with r²SCAN, the best at each charge that the defect held. A relaxation stops, often at its first step in the second functional, once it is predicted to gain under 4 meV more in the first or 8 meV in the second, and that gain is counted. One that runs out of steps may have up to 50 meV left. The size correction (after Kumagai and Oba) uses a static permittivity of 9.0 to 10.1 by axis. Of three sites it is on the one that is lowest at a charge of −1, by 0.28 and 0.39 eV in PBEsol. Its other charges were started only there, and on another site its levels may differ. Of the four sites that N has, only three were calculated.", "VASP then ran HSE06 on four of the defect's structures and on the perfect cell, with the atoms held. Those are the states that were stable in r²SCAN or might become so, and the hybrid hasn't tested any other charge. The valence-band top is the perfect cell's highest level, moved by r²SCAN's step from its k-point to the true top, and the gap of 3.7 eV is HSE06's by our DFT code.", "As the Fermi level rises through the gap, the defect's charge goes from +1 to 0, then −1. (+1/0) lies 0.39 eV above the valence-band top and 3.33 eV below the conduction-band bottom. (0/−1) lies 1.06 eV above the valence-band top and 2.65 eV below the conduction-band bottom.", "Counting from the valence-band top, the study from r²SCAN's energies, in the same gap, has (+1/0) at 0.66 eV; (0/−1) at 1.24 eV.", "At a charge of −1, it has 4 Ga at 1.92 Å, where N had 4 Ga at 1.94 Å. At a charge of 0, with one unpaired electron and 35% of the atoms' spin on one C, it has 4 Ga at 1.93 to 1.99 Å, where N had 4 Ga at 1.94 Å. At a charge of +1, with two unpaired electrons and 32% of the atoms' spin on one C, it has 4 Ga at 1.96 to 2.01 Å, where N had 4 Ga at 1.94 Å.", "HSE06 often makes so wide a gap too narrow, by a few tenths of an eV or, in the widest, by over 2 eV, so levels may lie further from one edge or both than is given, and one just inside the true gap may be missed.", "The remaining notes are on the crystal's structure and ground state.", "An estimate puts this formula's other structure higher. It rests on a stored DFT result in our DFT code's r²SCAN."]}, "run_times": {"this_property": ["Our DFT code, r²SCAN single point (8 atoms, 90 k-points): 5 s on 4 vCPUs (AMD EPYC 9R45).", "Our DFT code, HSE06 single point with band energies (8 atoms, 108 k-points, bands at 1 k-point): 26 s on 16 vCPUs (Intel Xeon).", "Our DFT code, r²SCAN single point with band energies (8 atoms, 216 k-points, bands at 4 k-points): 6 s on 4 vCPUs (AMD EPYC 9R45).", "Our DFT code, r²SCAN DFPT Γ-point phonons, permittivity and Born charges with their ground state (8 atoms, 168 k-points, further k-points of its own for the field's response): 50 s on 4 vCPUs (Intel Xeon Platinum 8488C).", "pydefect, finite-size charge corrections, 25 runs: 2 to 3 s each on 4 vCPUs, summing to 53 s.", "Its runs, timed or not, include those on the perfect crystal, and the semilocal search for the defect's structures."]}}